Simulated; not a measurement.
{"formula": "RbTlB2Br8", "space_group": "R-3", "property": "orbital make-up of the electronic states", "method": {"name": "r²SCAN+rVV10, with Löwdin's projections of the states", "program": "our DFT code", "known_error": "In our tests on 61 crystals, our DFT code and VASP agreed within 0.05 eV on a centre and 1 point on a share nine times in ten, but another choice of orbitals often changes a share by 10 to 60% of itself, and typically moves a centre by 0.1 eV, or by 0.3 for an early metal's d and 0.7 for a metal's p."}, "notes": ["Our DFT code projects the states on free atoms' orbitals, made orthogonal by Löwdin's method, and our own script averages over energy, so counts and shares are approximate.", "A shell's centre is the mean energy of the middle 80% of its filled states, over all its element's atoms, and its marks are the means around their 10% and 90% points. Its count includes its share of the bonds, so a formally empty shell has one too.", "Energies are from the valence-band top, and states are counted down to −17 eV. A shell may have gaps between its marks, so its centre is a mean and needn't be a level. Weight in a distant band can pull a mark far out, and the centre too.", "The shares of the highest filled and the lowest empty state are means over any states that are degenerate with them. Those within 0.3 eV can differ, since a flatter band nearby can outweigh that state.", "The rest of the states lies in shells that aren't named, such as most elements' outer s, or in no orbital, as between the atoms. At the lowest empty state it is so large that the named shells are a poor description. Most metals' empty p shells aren't projected on, so their neighbours' counts and shares take in part of that weight.", "These states are calculated without spin–orbit coupling, which would split Br 4p, Rb 4p and Tl 6p.", "The remaining notes are on the crystal's structure and ground state.", "Without spin–orbit coupling, the gap in r²SCAN+rVV10 of a halide of Tl or Pb is typically about 10% too narrow.", "With spin–orbit coupling a gap in r²SCAN+rVV10 is usually too narrow, so it needn't be nearer the real one than the gap without."], "structure": {"cell": {"a": 6.733, "c": 27.868}, "sites": [["Rb", "3a", 0, 0, 0], ["Tl", "3b", 0, 0, 0.5], ["B", "6c", 0, 0, 0.2384], ["Br", "6c", 0, 0, 0.1665], ["Br", "18f", 0.0167, 0.4403, 0.9305]], "relaxed_in": "r²SCAN+rVV10", "starting_structure": "a calculated one from the Alexandria database"}, "values": {"filled_shells": {"Rb 4p": {"electrons_per_atom": 6.0, "centre_eV": -9.48, "lower_mark_eV": -9.5, "upper_mark_eV": -9.5}, "Tl 6s": {"electrons_per_atom": 2.0, "centre_eV": -3.06, "lower_mark_eV": -4.2, "upper_mark_eV": -0.5}, "Tl 6p": {"electrons_per_atom": 0.7, "centre_eV": null, "lower_mark_eV": null, "upper_mark_eV": -0.9}, "B 2p": {"electrons_per_atom": 2.2, "centre_eV": null, "lower_mark_eV": null, "upper_mark_eV": -3.3}, "Br 4p": {"electrons_per_atom": 5.2, "centre_eV": -1.62, "lower_mark_eV": -4.5, "upper_mark_eV": -0.2}}, "shares_within_0.3_eV_of_the_valence_band_top_percent": {"Br 4p": 97, "Tl 6s": 2, "the rest": 1}, "shares_within_0.3_eV_of_the_conduction_band_bottom_percent": {"Tl 6p": 58, "Br 4p": 15, "B 2p": 3, "the rest": 24}, "shares_of_the_highest_filled_state_percent": {"Br 4p": 99}, "shares_of_the_lowest_empty_state_percent": {"Tl 6p": 28, "Br 4p": 15, "B 2p": 7, "the rest": 51}}, "ground_state": {"method": "r²SCAN+rVV10", "program": "our DFT code", "energy_above_hull_meV_per_atom": 6, "magnetic_order": "none"}, "notes_on_the_results": {"notes": ["Part of Tl 6p lies far down, among the s bands, which pull its lower mark down to −14.6 eV, and can pull its centre too, which comes out at −3.84 eV, so neither is given as a value.", "Part of B 2p lies far down, among the s bands, which pull its lower mark down to −14.1 eV, and can pull its centre too, which comes out at −6.29 eV, so neither is given as a value.", "The highest energy at which Rb 4p holds most of the states is −9.46 eV, and the next band begins 2.70 eV above that."]}, "run_times": {"this_property": ["Our DFT code, r²SCAN+rVV10 single point with density of states (12 atoms, 5×5×5 k-mesh, 10×10×10 k-mesh for the density of states): 38 s on 16 vCPUs (Intel Xeon)."]}}